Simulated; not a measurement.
{"formula": "Pd2Au5Ga", "space_group": "Pbam", "property": "Bader charges", "method": {"name": "r²SCAN, with Bader's analysis of the density", "program": "our DFT code", "known_error": "In our tests on over 100 crystals, our DFT code's and VASP's mean charges of an element differed by 0.01 e in the median, and by about 0.3 e at most, in perchlorates, where our DFT code's match a calculation with all the electrons."}, "notes": ["Sites are numbered by element in the order of the structure's list, and are given only where an element's atoms differ by 0.05 e or more.", "A Bader charge is not an oxidation state: in a salt it's usually smaller, and in an alloy it also counts how the atoms share the space.", "Our own script averages the atoms' charges, and gives any maximum of the density on a bond between two like atoms of a non-metal or metalloid to those atoms.", "Electrons between the atoms, as in an electride, count as an atom's unless the density has a maximum there.", "The values leave out spin–orbit coupling."], "values": {"mean_charges_e": {"Pd": -0.06, "Au": -0.13, "Ga": 0.76}, "charges_of_unlike_sites_e": {"Au1": -0.18, "Au2": -0.1, "Au3": -0.13}, "mean_basin_volumes_Å3": {"Pd": 15.9, "Au": 17.8, "Ga": 12.0}}, "structure": {"cell": {"a": 5.698, "b": 11.316, "c": 4.119}, "sites": [["Pd", "4g", 0.187, 0.3982, 0], ["Au", "2b", 0, 0, 0.5], ["Au", "4g", 0.1881, 0.1385, 0], ["Au", "4h", 0.0504, 0.7411, 0.5], ["Ga", "2d", 0, 0.5, 0.5]], "relaxed_in": "r²SCAN", "starting_structure": "a calculated one from the Alexandria database"}, "ground_state": {"method": "r²SCAN", "program": "our DFT code", "energy_above_hull_meV_per_atom": 36, "magnetic_order": "none"}, "run_times": {"this_property": ["Our DFT code, r²SCAN single point with Bader charges (16 atoms, 324 k-points): 29 s on 16 vCPUs (Intel Xeon)."]}}